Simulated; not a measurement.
{"formula": "RbCmPo2", "space_group": "R-3m", "property": "relaxed structure and formation energy", "method": {"name": "r²SCAN+rVV10", "program": "dft", "known_error": "On compounds of Pa to Cm in our tests, with or without rVV10, it missed over 50 measured formation enthalpies by 0.07 to 0.08 eV per atom and 147 volumes by 2.2% on average."}, "notes": ["DFT took every step of the relaxation. No distortion of lower symmetry was looked for, except any that an order of spins or orbitals brings, so the crystal may be unstable against one.", "The values with spin–orbit coupling rest on a further run, with no atom moved and the spins started along c. All the others leave it out. With Pa to Cm we haven't tested the coupling's effect on the formation energy against measurement, and it can differ much between functionals and between programs.", "The hull is built from a list of measured and predicted phases of these elements, in the same method. Most of those were relaxed by a learned potential and then loosely by DFT, which in a few left the potential's cell as it was.", "In our tests the cohesive energies of Th to Cm missed by up to 1 eV per atom.", "Without spin–orbit coupling, which lowers free atoms of Tl, Pb, Bi and Po, the cohesive energy is too high.", "The density takes Po's mass number as 209.", "The density takes Cm's mass number as 247.", "Nearly all the compounds of Cm and Po from which the hull is built are copies of like elements' compounds, so a missing competing phase is likelier than usual.", "Its gap is called direct or indirect in the zone of the magnetic cell, which is twice as large as the crystal's primitive cell and folds its bands.", "Its two gaps alone don't show whether spin–orbit coupling has inverted the bands.", "Without spin–orbit coupling, the gap in r²SCAN+rVV10 of a compound of Pb, Bi or Po can be far wider than the real one, as it is in PbTe and Bi₂Te₃.", "With spin–orbit coupling a gap in r²SCAN+rVV10 is usually too narrow, unless the bands are inverted, so it needn't be nearer the real one than the gap without.", "r²SCAN+rVV10 can choose the wrong magnetic order, or give one to a crystal that really has none."], "caution": "Some of these results are doubtful; see the notes after them.", "values": {"formation_energy_eV_per_atom": -1.298, "energy_above_hull_meV_per_atom": 0, "cohesive_energy_eV_per_atom": 3.76, "band_gap_eV": 1.5, "gap_is_direct": true, "least_direct_gap_eV": 1.5, "density_g_per_cm3": 7.68, "volume_Å3_per_atom": 40.54, "magnetic_order": "antiferromagnetic", "kind_of_order_is_decided_in_this_method": true, "net_moment_μB_per_formula_unit": 0.0, "formation_energy_with_spin_orbit_eV_per_atom": -1.193, "band_gap_with_spin_orbit_eV": 0.84, "dimensions_of_bonding": 3, "is_polar": false, "nearest_neighbours_Å": {"Cm–Po": 3.23, "Rb–Po": 3.69}, "neighbours": {"Rb": "6 Po at 3.69 Å [octahedron, angles 78 to 102°]", "Cm": "6 Po at 3.23 Å [octahedron]", "Po": "3 Cm at 3.23 Å and 3 Rb at 3.69 Å"}, "lowest_mixture_of_other_formulas": [{"formula": "Cm2Po3", "space_group": "Pnma", "share_of_atoms": 0.625, "formation_energy_eV_per_atom": -1.22, "structure_is_by_analogy": true}, {"formula": "Rb2Po", "space_group": "Pnma", "share_of_atoms": 0.375, "formation_energy_eV_per_atom": -1.068, "structure_is_by_analogy": true}], "energy_above_that_mixture_meV_per_atom": -135}, "structure": {"cell": {"a": 4.661, "c": 25.858}, "sites": [["Rb", "3a", 0, 0, 0], ["Cm", "3b", 0, 0, 0.5], ["Po", "6c", 0, 0, 0.2358]], "relaxed_in": "r²SCAN+rVV10", "before_relaxation": {"source": "a guess, made by putting other elements into another crystal's structure, with its cell estimated from like compounds, by learned potentials and a fit to DFT's volumes", "space_group": "R-3m", "cell": {"a": 4.668, "c": 25.413}, "sites": [["Rb", "3a", 0, 0, 0], ["Cm", "3b", 0, 0, 0.5], ["Po", "6c", 0, 0, 0.2355]]}}, "notes_on_the_results": {"notes": ["The formation energy is relative to bcc Rb, antiferromagnetic distorted double hcp Cm and simple cubic Po.", "Another structure of this formula, one built by analogy with a form of RbYTe₂, in space group P6_3/mmc, lies 4 meV per atom above the crystal, which counts as a tie, and has nearly the same volume.", "The relaxed crystal is itself among the listed phases, one built by analogy with a form of RbNdTe₂.", "Polonium and curium have no stable isotopes, so this crystal is radioactive."]}, "run_times": {"relaxation_and_ground_state": ["r²SCAN+rVV10 single point, 8 runs (spin-polarised): from 6 s (4 atoms, 49 k-points, light settings) to 21 s (8 atoms, 32 k-points, light settings) on 4 vCPUs (AMD EPYC), summing to 1.7 min.", "r²SCAN+rVV10 relaxation (4 atoms, 64 k-points, spin-polarised, 15 steps): 2.5 min on 4 vCPUs (AMD EPYC).", "r²SCAN+rVV10 relaxation, 3 runs (spin-polarised): from 13 s (4 atoms, 196 k-points, 3 steps) to 88 s (8 atoms, 128 k-points, 6 steps) on 16 vCPUs, summing to 2.0 min.", "r²SCAN+rVV10 single point with band energies, 2 runs (8 atoms, 128 k-points, spin-polarised): 35 s (bands at 10 k-points) and 44 s (bands at 88 k-points) on 16 vCPUs (Intel Xeon).", "r²SCAN+rVV10 single point with band energies (8 atoms, 24 k-points, bands at 12 k-points, spin-polarised): 27 s on 4 vCPUs (AMD EPYC).", "r²SCAN+rVV10+SOC single point with band energies, 2 runs (8 atoms, 24 k-points): 2.2 min (bands at 12 k-points) and 6.5 min (with a search for the band edges over many further k-points) on 16 vCPUs (Intel Xeon).", "Together these used 3.5 vCPU-hours."]}}